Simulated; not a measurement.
{"formula": "Li3AlGeO5", "space_group": "Pna2_1", "property": "spontaneous polarisation and its reversal", "method": {"name": "r²SCAN, by the Berry phase along a path from a relaxed non-polar structure, at 0 K", "program": "The DFT code, with our own scripts for that structure, the path, the branch and the barrier", "known_error": "In our tests on 22 ferroelectric phases, the polarisation at 0 K was typically 28% from the one measured at finite temperature and usually too high, by half or more in all five with barriers under 5 meV per atom. At worst it was 6.6 times the measured one in SrBi₂Ta₂O₉ and 3.5 times in Sn₂P₂S₆, or 1.9 and 2.3 times other published values, which we took up only after seeing those misses. No measurement tests the barrier or the field."}, "notes": ["The polarisation is the change from the reference, a non-polar structure halfway to the reversed crystal, on the one branch that the Berry phase follows over 8 points of a path from there to the crystal, which are interpolated and not relaxed. It is the charge that this route carries, and one that moves other atoms, or turns whole molecules, can give another size or the opposite sign.", "The reference was relaxed with its symmetry held, and is given with its own axes, origin and order of sites.", "The shifts of the crystal's sites run from the reference to the crystal, and are measured from the mean of the O atoms.", "The ideal field comes from the path's steepest slope of the energy against the polarisation, with the whole crystal turning over at once. Real crystals switch at far lower fields, by moving the walls between domains, if they don't break down first.", "Of six far references that were found, DFT was given only the two that a learned potential, PET-OMat, chose after relaxing each itself. No value here is the potential's.", "References were sought only in the crystal's primitive cell. An antipolar order that needs a larger cell wasn't tried, and could lie far lower, even below the crystal.", "Beside a near reference, a far one is taken for the top of the polar well only where a firm path with a low barrier leads to it.", "The remaining notes are on the crystal's structure and ground state.", "The gap in r²SCAN is typically 20 to 30% too narrow, by our tests."], "caution": "Some of these results are doubtful; see the notes after them.", "values": {"spontaneous_polarisation_μC_per_cm2": 85.3, "switching_barrier_upper_bound_meV_per_atom": 57.7, "polar_well_depth_upper_bound_meV_per_atom": 53.6, "ideal_switching_field_upper_bound_MV_per_cm": 30.2, "its_components_along_the_axes_μC_per_cm2": {"c": 85.3}, "quanta_between_branches_μC_per_cm2": {"c": 18.9}, "shifts_along_the_polarisation_Å": {"Li1": 0.55, "Li2": 0.56, "Li3": 0.56, "Al": 0.57, "Ge": 0.54, "O1": 0.1, "O2": 0.06, "O3": 0.05, "O4": -0.1, "O5": -0.12}, "reference_band_gap_eV": 4.47, "reference_energy_above_the_crystal_meV_per_atom": 53.6, "reference_structure": {"space_group": "Pnma", "cell": {"a": 5.667, "b": 3.97, "c": 17.144}, "sites": [["Li", "4c", 0.1571, 0.25, 0.0062], ["Li", "4c", 0.1671, 0.25, 0.1951], ["Li", "4c", 0.1924, 0.25, 0.5981], ["Al", "4c", 0.1754, 0.25, 0.7954], ["Ge", "4c", 0.1555, 0.25, 0.4033], ["O", "4c", 0.3123, 0.25, 0.3095], ["O", "4c", 0.3118, 0.25, 0.4896], ["O", "4c", 0.317, 0.25, 0.8891], ["O", "4c", 0.3499, 0.25, 0.1029], ["O", "4c", 0.3638, 0.25, 0.7132]]}}, "structure": {"cell": {"a": 5.381, "b": 15.744, "c": 4.874}, "sites": [["Li", "4a", 0.1607, 0.0036, 0], ["Li", "4a", 0.1652, 0.1987, 0.0027], ["Li", "4a", 0.1798, 0.5991, 0.0026], ["Al", "4a", 0.1738, 0.7983, 0.0033], ["Ge", "4a", 0.1604, 0.4029, 0.9987], ["O", "4a", 0.1396, 0.2113, 0.4079], ["O", "4a", 0.1471, 0.6032, 0.4003], ["O", "4a", 0.1831, 0.9928, 0.3965], ["O", "4a", 0.1851, 0.8094, 0.3674], ["O", "4a", 0.1877, 0.3909, 0.3634]], "relaxed_in": "r²SCAN", "starting_structure": "a calculated one from the Materials Project"}, "ground_state": {"method": "r²SCAN", "program": "dft", "energy_above_hull_meV_per_atom": 0, "magnetic_order": "none"}, "notes_on_the_results": {"notes": ["The path has a hump, 66% of the way from the crystal to the reference. It may be far smaller or absent on a better path, and another route could be easier. Without the hump, the barrier would be the reference's own height.", "The path has a gap at every point that was calculated.", "The search went on to far references, which take a large shear, or a shift of over 1.2 Å for some atom or 0.56 Å as a root mean square. Their paths' values are printed only for comparison, since a real crystal may well not switch by so long a route.", "A far one, in space group P2/c, lies 375 meV per atom above the crystal. Its unrelaxed path's barrier is 698 meV per atom, and it carries 84.9 μC/cm².", "A far one, in space group P2_1/c, lies 15.3 meV per atom above the crystal. Its unrelaxed path's barrier is 981 meV per atom, and it carries 104 μC/cm²."]}, "run_times": {"this_property": ["r²SCAN relaxation, 8 runs (40 atoms): from 7 s (24 k-points, 2 steps) to 26 s (24 k-points, 17 steps) on 16 vCPUs, summing to 1.8 min.", "r²SCAN single point, 4 runs (40 atoms): from 11 s (120 k-points) to 15 s (100 k-points) on 16 vCPUs (AMD EPYC), summing to 54 s.", "r²SCAN single point with band energies, 6 runs (40 atoms): from 8 s (30 k-points, bands at 25 k-points) to 14 s (18 k-points, bands at 56 k-points) on 16 vCPUs (AMD EPYC), summing to 65 s.", "r²SCAN single point with Berry-phase polarisation, 30 runs (40 atoms): from 10 s to 35 s (both of those: 50 k-points) on 16 vCPUs, summing to 6.8 min.", "r²SCAN single point with Berry-phase polarisation (40 atoms, 50 k-points): 22 s on 4 vCPUs (Intel Xeon).", "The learned potential PET-OMat, screening of polarisation-switching paths (40 atoms, 6 paths): 70 s on 4 vCPUs (Intel Xeon).", "Together these used 2.9 vCPU-hours."]}}